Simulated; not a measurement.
{"material": "amorphous Ge₃₆Sb₃₂Te₃₂", "nominal_atomic_percent": {"Ge": 36.0, "Sb": 32.0, "Te": 32.0}, "how_its_cells_were_made": "A learned potential (a NEP) cooled 6 melts of about 100 atoms (starting temperature 1200 K) at 0.7 K/ps, under 0.3 GPa, and another, PET-MAD, annealed them. VASP, in r²SCAN+rVV10 without spin, then relaxed each glass's atoms and volume at 0 K. The melts were cooled under a load, which was chosen to bring six trial glasses near their measured densities. So fast a quench leaves more disorder than a real glass has, and the composition may really crystallise or unmix.", "cell": "Number 1 of 6. One cell's values scatter about the glass's.", "atoms_in_the_cell": {"Ge": 36, "Sb": 32, "Te": 32}, "structure": {"method": "A learned potential's quench, last relaxed in r²SCAN+rVV10 by our DFT code.", "cubic_cell_side_angstrom": 14.548, "positions_angstrom": {"Ge": [[12.89, 12.43, 5.01], [7.34, 4.21, 13.79], [8.9, 2.13, 11.19], [4.43, 2.79, 8.2], [9.38, 11.01, 12.73], [2.87, 3.3, 11.49], [0.34, 9.94, 10.69], [9.63, 13.38, 13.52], [4.17, 14.2, 5.1], [3.56, 9.32, 3.55], [6.13, 8.55, 7.03], [11.3, 11.09, 6.35], [1.86, 12.74, 14.08], [7.03, 3.74, 11.32], [10.11, 6.96, 1.95], [5.01, 2.42, 10.57], [7.2, 10.68, 6.07], [8.06, 2.03, 5.38], [12.6, 8.88, 9.86], [0.01, 3.2, 5.04], [0.24, 12.48, 6.62], [5.72, 4.36, 2.57], [1.72, 10.47, 6.82], [11.26, 2.17, 12.04], [7.32, 5.82, 10.06], [1.84, 14.39, 6.03], [7.71, 12.09, 8.08], [8.96, 9.01, 9.62], [11.25, 10.96, 1.38], [1.86, 6.46, 5.89], [4.71, 9.47, 8.86], [6.81, 14.31, 8.65], [13.99, 5.2, 11.72], [8.98, 1.1, 8.98], [10.18, 12.31, 8.17], [6.91, 10.38, 9.62]], "Sb": [[3.22, 5.19, 13.38], [10.56, 13.57, 1.45], [10.18, 5.16, 14.35], [9.27, 14.19, 5.51], [4.03, 11.68, 7.42], [11.67, 5.57, 5.21], [3.6, 1.11, 2.91], [9.21, 7.11, 11.45], [11.47, 6.33, 9.8], [13.92, 6.38, 1.22], [6.92, 10.28, 1.65], [13.62, 11.12, 2.78], [5.05, 11.68, 4.7], [6.33, 7.02, 2.33], [0.81, 8.87, 0.49], [7.2, 6.03, 7.37], [10.75, 10.81, 10.37], [12.65, 8.97, 7.16], [13.94, 13.2, 0.69], [2.31, 14.06, 9.91], [1.17, 1.26, 12.04], [8.21, 12.99, 3.1], [4.84, 9.65, 14.34], [11.46, 14.53, 8.93], [10.14, 7.6, 7.59], [4.33, 5.47, 7.9], [5.81, 1.14, 6.59], [5.13, 14.33, 10.84], [11.86, 0.3, 4.44], [8.08, 3.08, 2.85], [9.33, 9.18, 0.41], [4.05, 3.52, 4.47]], "Te": [[9.43, 10.19, 4.71], [3.32, 7.56, 1.44], [6.81, 11.2, 12.1], [9.04, 3.28, 7.49], [3.36, 11.57, 1.33], [7.8, 0.6, 12.97], [11.69, 2.79, 14.54], [3.19, 0.4, 13.86], [1.53, 4.93, 9.91], [6.86, 6.89, 14.0], [0.78, 0.68, 3.69], [2.44, 11.69, 11.69], [1.3, 7.95, 12.43], [13.95, 5.49, 6.89], [11.78, 14.14, 12.23], [0.63, 4.16, 14.09], [1.73, 4.92, 3.58], [12.18, 7.18, 13.71], [12.69, 1.52, 6.83], [12.19, 7.82, 3.51], [4.83, 6.6, 10.51], [13.9, 12.37, 9.04], [1.5, 8.61, 8.68], [8.57, 6.1, 3.97], [4.93, 3.3, 0.23], [1.89, 1.99, 7.68], [13.16, 2.88, 10.41], [1.13, 8.89, 4.69], [6.63, 0.63, 2.09], [12.45, 3.67, 3.32], [4.74, 7.4, 5.06], [12.89, 10.99, 13.78]]}}, "density": {"method": "The volume that VASP's r²SCAN+rVV10 gave after the learned potential's quench.", "known_error": "It was about 4% under the measured density in 32 chalcogenide glasses and films.", "g_per_cm3": 5.71}, "thermal_conductivity": {"method": "Calculated by the harmonic theory of Allen and Feldman, in r²SCAN+rVV10 without spin, by our plane-wave PAW DFT code. That relaxed the cell's atoms again at its volume, to 0.003 eV/Å, and found its force constants by perturbation theory, at 300 eV and Γ. They were interpolated to 4×4×4 wavevectors. The long-ranged forces of the Born charges are left out in this cell, where the filled and empty levels at that k-point, which may be a defect's, lie within 0.5 eV, and the levels there are smeared by 0.05 eV. A mode's diffusivity sums its couplings to the others by the heat flux, and we gave that sum's delta function a Gaussian's standard deviation of 0.33 meV, which is four spacings of the lower half of the modes. The modes have Bose–Einstein statistics, and the structure is frozen at every temperature. Anharmonicity, the long free paths of sound waves, any electrons' heat and a film's interfaces are left out.", "known_error": "It usually reads low, and it failed its check on changes. For about 35 chalcogenide glasses and films at room temperature, it gave a median of about 0.75 of the measured value, and 0.6 to 1.15 for eight in ten. Most bulk selenides read about 0.7, as did Ge₂Sb₂Te₅, the best-measured film, while one laboratory's films and two Te-rich glasses mostly read high. It followed the changes among bulk Ge–Ga–Se glasses, but among like tellurides it did worse than assuming none. Other temperatures are unchecked, and many such glasses soften or crystallise below 600 K.", "at_300_k_w_per_m_k": 0.171, "along_x_y_and_z_at_300_k_w_per_m_k": [0.187, 0.177, 0.149], "by_temperature_w_per_m_k": {"100 K": 0.16, "150 K": 0.166, "200 K": 0.169, "250 K": 0.17, "300 K": 0.171, "400 K": 0.172, "500 K": 0.172, "600 K": 0.172}}, "run_times": ["r²SCAN+rVV10 relaxation, perturbation theory and Allen–Feldman sums in our DFT code (100 atoms): 1,225 s on 16 vCPUs (AMD EPYC)."]}